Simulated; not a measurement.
{"formula": "C4H4BrKN2O3", "space_group": "P2_1/c", "property": "orbital make-up of the electronic states", "method": {"name": "r²SCAN+rVV10, with Löwdin's projections of the states", "program": "our DFT code", "known_error": "In our tests on 61 crystals, our DFT code and VASP agreed within 0.05 eV on a centre and 1 point on a share nine times in ten, but another choice of orbitals often changes a share by 10 to 60% of itself, and typically moves a centre by 0.1 eV, or by 0.3 for an early metal's d and 0.7 for a metal's p."}, "notes": ["Our DFT code projects the states on free atoms' orbitals, made orthogonal by Löwdin's method, and our own script averages over energy, so counts and shares are approximate.", "A shell's centre is the mean energy of the middle 80% of its filled states, over all its element's atoms, and its marks are the means around their 10% and 90% points. Its count includes its share of the bonds, so a formally empty shell has one too.", "Energies are from the valence-band top, and states are counted down to −12 eV, or −17 for K 3p. A shell may have gaps between its marks, so its centre is a mean and needn't be a level. Weight in a distant band can pull a mark far out, and the centre too.", "The shares of the highest filled and the lowest empty state are means over any states that are degenerate with them. Those within 0.3 eV can differ, since a flatter band nearby can outweigh that state.", "The rest of the states lies in shells that aren't named, such as most elements' outer s, or in no orbital, as between the atoms. Most metals' empty p shells aren't projected on, so their neighbours' counts and shares take in part of that weight.", "These states are calculated without spin–orbit coupling, which would split Br 4p.", "The remaining notes are on the crystal's structure and ground state.", "The gap in r²SCAN+rVV10 is typically 20 to 30% too narrow, by our tests."], "caution": "Some of these results are doubtful; see the notes after them.", "values": {"filled_shells": {"K 3p": {"electrons_per_atom": 6.0, "centre_eV": -11.48, "lower_mark_eV": -11.7, "upper_mark_eV": -11.3}, "C 2p": {"electrons_per_atom": 2.2, "centre_eV": -6.32, "lower_mark_eV": -10.3, "upper_mark_eV": -3.4}, "O 2p": {"electrons_per_atom": 4.7, "centre_eV": -3.42, "lower_mark_eV": -6.7, "upper_mark_eV": -0.9}, "N 2p": {"electrons_per_atom": 3.9, "centre_eV": -6.39, "lower_mark_eV": -11.4, "upper_mark_eV": -1.5}, "H 1s": {"electrons_per_atom": 0.6, "centre_eV": -6.37, "lower_mark_eV": -9.8, "upper_mark_eV": -3.3}, "Br 4p": {"electrons_per_atom": 5.7, "centre_eV": -0.38, "lower_mark_eV": -0.9, "upper_mark_eV": -0.1}}, "shares_within_0.3_eV_of_the_valence_band_top_percent": {"Br 4p": 90, "O 2p": 4, "N 2p": 3, "C 2p": 2, "H 1s": 1, "the rest": 1}, "shares_within_0.3_eV_of_the_conduction_band_bottom_percent": {"C 2p": 54, "O 2p": 32, "H 1s": 8, "Br 4p": 1, "the rest": 5}, "shares_of_the_highest_filled_state_percent": {"Br 4p": 89, "O 2p": 4, "N 2p": 3, "C 2p": 2, "H 1s": 1, "the rest": 1}, "shares_of_the_lowest_empty_state_percent": {"C 2p": 52, "O 2p": 32, "H 1s": 11, "Br 4p": 1, "the rest": 5}}, "structure": {"cell": {"a": 7.977, "b": 7.083, "c": 14.429, "beta": 115.18}, "sites": [["K", "4e", 0.0006, 0.0531, 0.3039], ["C", "4e", 0.1815, 0.6193, 0.511], ["C", "4e", 0.2644, 0.6162, 0.6254], ["C", "4e", 0.2968, 0.7024, 0.4632], ["C", "4e", 0.4329, 0.1789, 0.8726], ["O", "4e", 0.1714, 0.5969, 0.6734], ["O", "4e", 0.2327, 0.7477, 0.3729], ["O", "4e", 0.2647, 0.1917, 0.8248], ["N", "4e", 0.4547, 0.6286, 0.6738], ["N", "4e", 0.4825, 0.7159, 0.5241], ["H", "4e", 0.0471, 0.6901, 0.4806], ["H", "4e", 0.1563, 0.0288, 0.9855], ["H", "4e", 0.4342, 0.2717, 0.0079], ["H", "4e", 0.4796, 0.1177, 0.7476], ["Br", "4e", 0.2532, 0.0999, 0.5747]], "relaxed_in": "r²SCAN+rVV10", "starting_structure": "a measured one from the Crystallography Open Database"}, "ground_state": {"method": "r²SCAN+rVV10", "program": "our DFT code", "energy_above_hull_meV_per_atom": 87, "magnetic_order": "none"}, "notes_on_the_results": {"notes": ["What a shell has below the lowest energy that is counted, as in the 2s bands of N, O and F, is left out, so its count can be short. That limit may run through a band here, so the marks and centres of C 2p and N 2p may depend on it.", "The highest energy at which K 3p holds most of the states is −11.31 eV, and the next band begins 0.20 eV above that."]}, "run_times": {"this_property": ["Our DFT code, r²SCAN+rVV10 single point with density of states (60 atoms, 48 k-points, 280-point k-mesh for the density of states): 2.0 min on 16 vCPUs (AMD EPYC)."]}}